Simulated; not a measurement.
{"formula": "NaLiMoCl6", "space_group": "P-31c", "property": "Bader charges", "method": {"name": "r²SCAN+U (U = 2.7 eV on Mo), with Bader's analysis of the density", "program": "our DFT code", "known_error": "In our tests on over 100 crystals, our DFT code's and VASP's mean charges of an element differed by 0.01 e in the median, and by about 0.3 e at most, in perchlorates, where our DFT code's match a calculation with all the electrons."}, "notes": ["A Bader charge is not an oxidation state: in a salt it's usually smaller, and in an alloy it also counts how the atoms share the space.", "Our own script averages the atoms' charges, and gives any maximum of the density on a bond between two like atoms of a non-metal or metalloid to those atoms.", "The remaining notes are on the crystal's structure and ground state.", "The gap in r²SCAN+U may be too narrow, but a U on Mo or W can also open a gap in a crystal that is really a metal.", "r²SCAN+U can choose the wrong magnetic order, or give one to a crystal that really has none."], "caution": "The crystal's structure or ground state is in some doubt; see the notes after the results.", "values": {"mean_charges_e": {"Na": 0.89, "Li": 0.91, "Mo": 2.03, "Cl": -0.64}, "mean_basin_volumes_Å3": {"Na": 9.5, "Li": 3.6, "Mo": 12.4, "Cl": 31.1}}, "structure": {"cell": {"a": 6.388, "c": 12.048}, "sites": [["Na", "2b", 0, 0, 0], ["Li", "2c", "1/3", "2/3", 0.25], ["Mo", "2d", "2/3", "1/3", 0.25], ["Cl", "12i", 0.0182, 0.3661, 0.6356]], "relaxed_in": "r²SCAN+U (U = 2.7 eV on Mo)", "starting_structure": "a calculated one from the Alexandria database"}, "ground_state": {"method": "r²SCAN+U", "program": "our DFT code", "energy_above_hull_meV_per_atom": 9, "magnetic_order": "ferromagnetic", "kind_of_order_is_decided_in_this_method": false}, "notes_on_the_results": {"notes": ["The remaining notes are on the crystal's structure and ground state.", "The magnetic order is undecided, since the lowest states are too close to rank with confidence.", "The gap depends on the order: in r²SCAN+U and on the same k-points, another state, with opposed spins and no net moment, has a gap that is 0.27 eV wider."]}, "run_times": {"this_property": ["Our DFT code, r²SCAN+U single point with Bader charges (18 atoms, 108 k-points, spin-polarised): 10 s on 16 vCPUs (AMD EPYC)."]}}